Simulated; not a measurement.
{"formula": "Ba2PaScAs4", "space_group": "P2/m", "property": "band gap", "method": {"name": "HSE06, without phonons or spin–orbit coupling, but for the values that name the coupling", "program": "dft", "known_error": "In our three tests on gaps that end in an empty f level, HSE06 without spin–orbit coupling lay 0 to 1.1 eV above the measured optical gap."}, "notes": ["The change that spin–orbit coupling makes to the gap is from HSE06 made self-consistent with it.", "Coordinates of k are in the reciprocal axes of the conventional cell.", "The remaining notes are on the crystal's structure and ground state.", "Few compounds of Pa have been made, so a missing competing phase is likelier than usual."], "structure": {"cell": {"a": 7.239, "b": 4.275, "c": 7.781, "beta": 108.46}, "sites": [["Ba", "1a", 0, 0, 0], ["Ba", "1e", 0.5, 0.5, 0], ["Pa", "1f", 0, 0.5, 0.5], ["Sc", "1g", 0.5, 0, 0.5], ["As", "2m", 0.2357, 0, 0.7015], ["As", "2n", 0.2658, 0.5, 0.3005]], "relaxed_in": "r²SCAN+rVV10", "starting_structure": "a calculated one from the Alexandria database"}, "values": {"band_gap_eV": 0.41, "gap_type": "indirect", "valence_top_at": "zone-boundary point k = (0.5, 0, −0.5)", "conduction_bottom_at": "Γ", "least_direct_gap_eV": 0.53, "least_direct_gap_at": "Γ", "band_gap_with_spin_orbit_eV": 0.39, "least_direct_gap_with_spin_orbit_eV": 0.45}, "ground_state": {"method": "r²SCAN+rVV10", "program": "dft", "energy_above_hull_meV_per_atom": 40, "band_gap_eV": 0.22, "band_gap_with_spin_orbit_eV": 0.2, "magnetic_order": "none"}, "notes_on_the_results": {"notes": ["The coupling changes the ground state's gap by at most a third, and on average narrows its direct gaps by under a third of the least one, so the bands are taken not to be inverted by it."]}, "run_times": {"this_property": ["HSE06 single point with band energies, 6 runs (8 atoms): from 49 s (24 k-points, bands at 3 k-points) to 4.3 min (72 k-points, bands at 5 k-points) on 16 vCPUs, summing to 10 min.", "HSE06+SOC single point with band energies, 2 runs (8 atoms, 45 k-points): 7.7 min (bands at 1 k-point) and 14 min (bands at 7 k-points) on 16 vCPUs (Intel Xeon).", "Together these used 8.5 vCPU-hours."]}}